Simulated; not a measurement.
{"formula": "Ca2Mo3O8", "space_group": "P-1", "property": "lattice thermal conductivity", "of": {"temperature_K": 600}, "method": {"name": "the phonons' Boltzmann equation with three-phonon, four-phonon and isotope scattering but none by spins, and wave-like tunnelling between branches, on forces from r²SCAN+U", "program": "The DFT code, phono3py 4.13 and FourPhonon 1.3, with our own scripts for the force constants", "known_error": "In our test of r²SCAN near 300 K on 44 crystals that are bonded in three dimensions, it lay typically 13% above single crystals' measured values and 50% above polycrystals', and one in ten was off by a factor of 2. None of those was a metal or a magnet, or held hydrogen."}, "notes": ["The crystal is taken as perfectly ordered, and any mixing of its elements on one kind of site, as in a solid solution, would usually lower the conductivity, and greatly if their masses differ widely.", "The conductivity is a mean over directions, for the perfect lattice as it is at 0 K, whether or not that survives to this temperature.", "The force constants were fitted to the forces in 142 randomly displaced supercells, with Born charges found by perturbation theory with PBEsol+U, on the crystal as relaxed in that, with a U of 4.38 eV on Mo.", "The forces are those of the ferrimagnetic state that was calculated, at 0 K. Heat that the spins carry is left out, and so is their scattering of phonons. That scattering would lower the lattice's part, above all where the spins are disordered. In our test at 300 K, MnF₂, MnO and MnTe, and NiO and Fe₂O₃ with a U, came out at 0.7 to 1.4 times their measured conductivities, but Cr₂O₃ at 3.4 times.", "The strongest bonds set the cubic forces' share, which says little of a loosely held atom.", "The carriers' medians are weighted by the heat that each mode carries, and that of the free path needn't be the product of the other two. These medians follow whichever modes still carry the heat, so more scattering can raise them.", "Branches are counted from the lowest at each wavevector.", "The phonons' mesh has 729 wavevectors, and a listed mode's share of the heat is that of all its equivalent wavevectors together. The modes nearest Γ also stand for the longer waves that the mesh misses, so their shares, and those of the lowest frequencies, depend on the mesh.", "Tunnelling between branches is in the conductivity, and is left out of the shares of the heat and of the medians.", "An element's sites are numbered in the order in which the structure lists them.", "The heat capacity and the diffusivity too are the vibrations' alone.", "Wavevectors q are in the reciprocal axes of the conventional cell.", "The remaining notes are on the crystal's structure and ground state.", "The gap in r²SCAN+U may be too narrow, but a U on Mo or W can also open a gap in a crystal that is really a metal.", "r²SCAN+U can choose the wrong magnetic order, or give one to a crystal that really has none.", "With a U, an order of the d orbitals can distort a crystal far more than it really does."], "caution": "The crystal's structure or ground state is in some doubt; see the notes after the results.", "structure": {"cell": {"a": 5.213, "b": 6.393, "c": 6.441, "alpha": 119.61, "beta": 107.75, "gamma": 90.31}, "sites": [["Ca", "2i", 0.1584, 0.7231, 0.4442], ["Mo", "1a", 0, 0, 0], ["Mo", "2i", 0.4926, 0.2627, 0.0075], ["O", "2i", 0.0988, 0.1048, 0.7779], ["O", "2i", 0.0991, 0.6765, 0.7897], ["O", "2i", 0.424, 0.0933, 0.2051], ["O", "2i", 0.438, 0.5913, 0.202]], "relaxed_in": "r²SCAN+U (U = 2.7 eV on Mo)", "starting_structure": "a calculated one from the Open Quantum Materials Database"}, "values": {"conductivity_W_per_m_K": 3.8, "conductivity_by_axis_W_per_m_K": {"a": 3.6, "b": 5.0, "c": 3.2}, "principal_conductivities_W_per_m_K": [2.9, 3.4, 5.2], "isotopically_pure_conductivity_W_per_m_K": 3.9, "conductivity_in_100_nm_grains_W_per_m_K": 3.0, "conductivity_by_axis_within_one_100_nm_grain_W_per_m_K": {"a": 2.9, "b": 4.0, "c": 2.5}, "frequency_below_which_heat_is_carried_in_100_nm_grains_cm-1": {"50%": 82, "90%": 236}, "percent_of_heat_by_the_lowest_three_branches_in_100_nm_grains": 70, "lattice_thermal_diffusivity_mm2_per_s": 1.3, "isochoric_heat_capacity_MJ_per_m3_K": 2.87, "heat_carriers": {"median_free_path_nm": 16, "median_speed_km_per_s": 3.1, "median_lifetime_ps": 4.6, "percent_of_heat_capacity_that_carries_half_the_heat": 0.91}, "frequency_below_which_heat_is_carried_cm-1": {"50%": 69, "90%": 197}, "percent_of_heat_by_frequency_cm-1": {"0 to 50": 32, "50 to 100": 37, "100 to 150": 14, "150 to 200": 7, "200 to 250": 3, "250 to 300": 2, "300 to 350": 1, "over 350": 4}, "percent_of_heat_by_branch": {"1": 22, "2": 29, "3": 25, "4": 3, "5": 2, "6": 2, "7 to 39": 16}, "modes_that_carry_the_most_heat": [{"branch": 3, "at": "q = (0, 0, 1/9)", "equivalent_wavevectors": 2, "frequency_cm-1": 44, "speed_km_per_s": 6.0, "lifetime_ps": 22, "percent_of_heat": 2.6}, {"branch": 3, "at": "q = (0, 1/9, −1/9)", "equivalent_wavevectors": 2, "frequency_cm-1": 45, "speed_km_per_s": 6.7, "lifetime_ps": 17, "percent_of_heat": 2.5}, {"branch": 3, "at": "q = (0, 1/9, 0)", "equivalent_wavevectors": 2, "frequency_cm-1": 45, "speed_km_per_s": 6.8, "lifetime_ps": 15, "percent_of_heat": 2.2}, {"branch": 2, "at": "q = (0, 1/9, 0)", "equivalent_wavevectors": 2, "frequency_cm-1": 25, "speed_km_per_s": 4.0, "lifetime_ps": 34, "percent_of_heat": 1.8}, {"branch": 2, "at": "q = (0, 1/9, −1/9)", "equivalent_wavevectors": 2, "frequency_cm-1": 25, "speed_km_per_s": 3.7, "lifetime_ps": 41, "percent_of_heat": 1.8}, {"branch": 3, "at": "q = (1/9, 0, 0)", "equivalent_wavevectors": 2, "frequency_cm-1": 51, "speed_km_per_s": 6.5, "lifetime_ps": 11, "percent_of_heat": 1.7}, {"branch": 1, "at": "q = (0, 1/9, 0)", "equivalent_wavevectors": 2, "frequency_cm-1": 22, "speed_km_per_s": 3.6, "lifetime_ps": 37, "percent_of_heat": 1.5}, {"branch": 3, "at": "q = (1/9, −1/9, 0)", "equivalent_wavevectors": 2, "frequency_cm-1": 63, "speed_km_per_s": 6.5, "lifetime_ps": 9.9, "percent_of_heat": 1.4}], "heat_capacity_weighted_anharmonic_linewidth_percent_of_frequency": 3.5, "cubic_forces_at_classical_thermal_displacements_percent_of_harmonic": 23, "four_phonon_percent_of_heat_carrying_phonons_scattering": 7, "tunnelling_percent_of_conductivity": 13}, "ground_state": {"method": "r²SCAN+U", "program": "dft", "energy_above_hull_meV_per_atom": 46, "magnetic_order": "ferrimagnetic", "kind_of_order_is_decided_in_this_method": false}, "notes_on_the_results": {"notes": ["The direction of the lowest principal value lies 4° from the normal to a and b.", "The conductivity would be 7% higher without four-phonon scattering, and unchanged in the relaxation-time approximation.", "Our own correction for the longest sound waves, which phono3py's mesh samples poorly, gives 12% of the conductivity.", "The grains' walls are taken to scatter every phonon. The conductivity in grains includes 0.49 W/(m K) of tunnelling, which was calculated again with the walls' scattering added to the modes' widths. The values by axis within one grain include tunnelling.", "Tunnelling isn't calculated again for the mean values without four-phonon scattering and with one isotope of each element, but is held at 0.49 W/(m K).", "By the fitted force constants, the lowest optical mode at Γ is 130 cm⁻¹, moving the atoms mostly along b, with 66% of its kinetic energy on Mo (40% on Mo2 and 26% on Mo1), 19% on Ca and 15% on O; and the lowest mode of the waves that double the cell, at q = (0, 0, 1/2), is 55 cm⁻¹, moving the atoms mostly along b, with 73% of its kinetic energy on Mo (58% on Mo2 and 15% on Mo1) and 25% on O. A mode can be low because its atoms are heavy, so these shares needn't show which atom is held most loosely.", "A separate calculation of its harmonic spectrum, by frozen waves, found no imaginary mode at its own wavevectors.", "The remaining notes are on the crystal's structure and ground state.", "The crystal's relaxation began in space group Cm with 13 atoms in the primitive cell, and didn't keep that symmetry.", "Learned potentials relaxed some other structures of this formula and put them higher, and DFT didn't calculate them, so one may still be lower.", "The magnetic order is undecided, since the lowest states are too close to rank with confidence.", "A U works against bonds between atoms of Mo or W, and favours moments in their place. In this crystal, atoms of Mo or W have moments, and their polyhedra share edges or faces. Not all such neighbours really bond. But if these do, their moments, their couplings and the gap may be false, and a form with shorter bonds may be more stable. An oxide may also seem much more stable than it is: of 36 with such moments, the U lowered the energy above the hull in 28, and by over 100 meV per atom in 11."]}, "run_times": {"this_property": ["Drawing of randomly displaced supercells: 2 s on 4 vCPUs (AMD EPYC).", "r²SCAN+U single point, 146 runs (spin-polarised): from 21 s (39 atoms, 12 k-points) to 3.5 min (65 atoms, 12 k-points) on 16 vCPUs (AMD EPYC), summing to 96 min.", "PBEsol+U single point (13 atoms, 64 k-points, spin-polarised): 22 s on 4 vCPUs (AMD EPYC).", "PBEsol+U search for the lowest filling of the orbitals, 2 runs (13 atoms, 3×3×3 k-mesh, spin-polarised, light settings): 8 to 80 s each on 4 vCPUs (AMD EPYC).", "PBEsol+U single point, 3 runs (13 atoms, spin-polarised): from 10 s (36 k-points, light settings) to 18 s (64 k-points) on 4 vCPUs (AMD EPYC), summing to 38 s.", "PBEsol+U relaxation, 2 runs (13 atoms, spin-polarised): 16 s (216 k-points, 2 steps) and 27 s (64 k-points, 10 steps) on 16 vCPUs (AMD EPYC).", "PBEsol+U single point with band energies, 3 runs (13 atoms, 216 k-points, spin-polarised): from 16 s (bands at 36 k-points) to 28 s (bands at 204 k-points) on 16 vCPUs (AMD EPYC), summing to 68 s.", "PBEsol+U DFPT permittivity and Born charges with their ground state (13 atoms, 96 k-points, further k-points of its own for the field's response, spin-polarised): 3.0 min on 4 vCPUs (Intel Xeon 6975P-C).", "phono3py and FourPhonon, phonon Boltzmann transport with three-phonon scattering and randomly sampled four-phonon processes, after a fit of force constants to given forces (13 atoms, 729 three-phonon q-points): 7.7 min on 16 vCPUs (AMD EPYC).", "Together these used 29 vCPU-hours."]}}